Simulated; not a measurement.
{"formula": "C10H18FNO3", "space_group": "P2_1", "property": "spin–orbit splittings at the band edges", "method": {"name": "r²SCAN with spin–orbit coupling", "program": "dft", "known_error": "In our tests on 11 semiconductors with no atom heavier than tellurium, r²SCAN's split-off energies were typically 5% under the measured ones (in Carrier and Wei, arXiv:cond-mat/0403409), while its gaps are usually too narrow, and its spin splittings have had only one test against measurement (Sakano et al., arXiv:1205.3005)."}, "notes": ["The bands, and so the gap, were made self-consistent with spin–orbit coupling, with no atom moved.", "Coordinates of k are in the reciprocal axes of the conventional cell.", "The remaining notes are on the crystal's structure and ground state.", "In a crystal of molecules, the gap in r²SCAN+rVV10 was typically 35 to 45% narrower than by G₀W₀ in our tests."], "structure": {"cell": {"a": 7.69, "b": 8.58, "c": 8.249, "beta": 96.82}, "sites": [["C", "2a", 0.0668, 0, 0.2338], ["C", "2a", 0.1188, 0.4335, 0.0171], ["C", "2a", 0.1421, 0.1169, 0.6583], ["C", "2a", 0.2012, 0.5698, 0.1169], ["C", "2a", 0.2123, 0.0965, 0.4953], ["C", "2a", 0.2571, 0.5145, 0.7784], ["C", "2a", 0.2543, 0.2534, 0.4248], ["C", "2a", 0.3487, 0.6481, 0.8739], ["C", "2a", 0.3677, 0.9861, 0.5119], ["C", "2a", 0.3726, 0.6197, 0.0572], ["H", "2a", -0.008, 0.4025, 0.0534], ["H", "2a", 0.0304, 0.1962, 0.6453], ["H", "2a", 0.1019, 0.0047, 0.7033], ["H", "2a", 0.11, 0.6682, 0.1057], ["H", "2a", 0.1386, 0.3282, 0.4146], ["H", "2a", 0.2044, 0.3307, 0.0318], ["H", "2a", 0.2253, 0.5391, 0.2461], ["H", "2a", 0.2443, 0.1648, 0.7475], ["H", "2a", 0.2283, 0.5464, 0.6506], ["H", "2a", 0.2995, 0.2407, 0.3052], ["H", "2a", 0.329, 0.8717, 0.5532], ["H", "2a", 0.3445, 0.4135, 0.7887], ["H", "2a", 0.3575, 0.3087, 0.507], ["H", "2a", 0.3526, 0.8318, 0.1398], ["H", "2a", 0.422, 0.9731, 0.3968], ["H", "2a", 0.468, 0.0334, 0.6037], ["H", "2a", 0.47, 0.5261, 0.0796], ["H", "2a", 0.475, 0.6727, 0.8308], ["O", "2a", 0.0614, 0.0276, 0.3932], ["O", "2a", 0.2015, 0.993, 0.1669], ["O", "2a", 0.4442, 0.7525, 0.1425], ["N", "2a", 0.0956, 0.4747, 0.8447], ["F", "2a", 0.2451, 0.7832, 0.8436]], "relaxed_in": "r²SCAN+rVV10", "starting_structure": "a measured one from the Crystallography Open Database"}, "values": {"r²SCAN_gap_without_the_coupling_eV": 5.56, "r²SCAN_gap_with_the_coupling_eV": 5.56, "valence_top_at": "zone-boundary point k = (0.5, 0, 0)", "conduction_bottom_at": "Γ", "valence_spin_splitting_meV": 0, "valence_spin_splitting_coefficient_α_eV_Å": "under 0.05", "conduction_spin_splitting_meV": 0, "conduction_spin_splitting_coefficient_α_eV_Å": "under 0.05"}, "ground_state": {"method": "r²SCAN+rVV10", "program": "dft", "energy_above_hull_meV_per_atom": 154, "magnetic_order": "none"}, "notes_on_the_results": {"notes": ["Without the coupling, neither edge is a threefold level that lies clear of the other bands, so no split-off energy is given.", "Spins at the valence edge: the band's two branches lie within 1 meV of each other. Near the zone-boundary point k = (0.5, 0, 0) they have no splitting that is linear in k, or one with a coefficient under 0.05 eV Å.", "Spins at the conduction edge: the band's two branches lie within 1 meV of each other. Near Γ they have no splitting that is linear in k, or one with a coefficient under 0.05 eV Å.", "The remaining notes are on the crystal's structure and ground state.", "Its volume ends 5% smaller than in the measured structure from which it began. The calculation leaves out thermal and zero-point expansion."]}, "run_times": {"this_property": ["r²SCAN single point, 2 runs (66 atoms): 13 s (3×3×3 k-mesh) and 21 s (90 k-points) on 16 vCPUs (AMD EPYC).", "r²SCAN single point with band energies, 3 runs (66 atoms, 3×3×3 k-mesh): from 15 s (bands at 10 k-points) to 37 s (bands at 54 k-points) on 16 vCPUs (AMD EPYC), summing to 73 s.", "r²SCAN+SOC single point with band energies (66 atoms, 3×3×3 k-mesh, with a search for the band edges over many further k-points): 3.4 min on 16 vCPUs (AMD EPYC).", "Together these used 82 vCPU-minutes."]}}